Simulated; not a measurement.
{"formula": "Ba2HfTiN4", "space_group": "P4mm", "property": "effective masses", "method": {"name": "r²SCAN without spin–orbit coupling or phonons, as the bare bands' conductivity masses, averaged over each edge's carriers at 300 K", "program": "The DFT code and BoltzTraP2 26.3.1", "known_error": "In our tests against HSE06 with spin–orbit coupling, r²SCAN's mean masses were 8% off for the electrons of 12 semiconductors and 13% off for the holes of nine, which were mostly too light."}, "notes": ["A carrier's mass is the harmonic mean over directions.", "The distance to the next band is the least at one k-point, among the states within 0.1 eV of the edge.", "Values are capped at 50 mₑ. A heavier mass is only rough, and the interpolation's noise can make it far too light.", "The remaining notes are on the crystal's structure and ground state.", "The gap in r²SCAN is typically 20 to 30% too narrow, by our tests."], "caution": "Some of these results are doubtful; see the notes after them.", "structure": {"cell": {"a": 4.055, "c": 8.242}, "sites": [["Ba", "1a", 0, 0, 0], ["Ba", "1b", 0.5, 0.5, 0.3194], ["Hf", "1a", 0, 0, 0.5911], ["Ti", "1b", 0.5, 0.5, 0.7571], ["N", "1a", 0, 0, 0.3499], ["N", "1b", 0.5, 0.5, 0.976], ["N", "2c", 0.5, 0, 0.6834]], "relaxed_in": "r²SCAN", "starting_structure": "a calculated one from the Open Quantum Materials Database"}, "values": {"electron_mass_mₑ": 0.36, "electron_masses_by_direction_mₑ": {"in the ab plane": 0.24, "along c": "over 50"}, "electron_density_of_states_mass_mₑ": 1.1, "effective_density_of_conduction_states_at_300_K_per_cm3": 2.9e+19, "conduction_bottom_at": "Γ", "distance_to_the_next_conduction_band_eV": 0.55, "hole_mass_mₑ": 0.83, "hole_masses_by_direction_mₑ": {"in the ab plane": 0.57, "along c": 12}, "hole_density_of_states_mass_mₑ": 4.4, "effective_density_of_valence_states_at_300_K_per_cm3": 2.3e+20, "valence_top_at": "A", "distance_to_the_next_valence_band_eV": 0.0}, "ground_state": {"method": "r²SCAN", "program": "dft", "energy_above_hull_meV_per_atom": 6, "magnetic_order": "none"}, "notes_on_the_results": {"notes": ["The conduction band comes within 0.02 eV of its bottom at Z too.", "Electrons, whose edge lies at Γ: 0.24 mₑ in the ab plane and 2900 along c, with a harmonic mean of 0.36. Their band comes within 0.02 eV of that edge at Z, where the gap counts as direct. Their density-of-states mass, with all bands and valleys, is 1.10 mₑ. At the edge's own wavevector, the next band lies 0.59 eV higher. Among the states within 0.1 eV of the edge, that vertical distance falls to about 0.55 eV.", "The valence band comes within 0.02 eV of its top at Z too.", "Two bands meet at the valence top.", "HSE06 puts a band edge in another valley, so the masses may differ from these."]}, "run_times": {"this_property": ["r²SCAN single point with band energies, 3 runs (8 atoms, 64 k-points): from 5 s (bands at 1 k-point) to 23 s (bands at 168 k-points) on 4 vCPUs (AMD EPYC), summing to 39 s.", "r²SCAN single point with band energies, 4 runs (8 atoms, 64 k-points): from 9 s (bands at 249 k-points) to 12 s (bands at 320 k-points) on 16 vCPUs (AMD EPYC), summing to 43 s.", "BoltzTraP2, band interpolation and Boltzmann transport (8 atoms, 3 bands, 684 irreducible k-points): 18 s on 4 vCPUs (AMD EPYC).", "Together these used 15 vCPU-minutes."]}}